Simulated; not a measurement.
{"formula": "BaNdAgTe2Se", "space_group": "Cmcm", "property": "relaxed structure and formation energy", "method": {"name": "r²SCAN+rVV10", "program": "our DFT code"}, "notes": ["A learned potential took the relaxation's first steps, and DFT finished it. No distortion of lower symmetry was looked for, except any that an order of spins or orbitals brings, so the crystal may be unstable against one.", "The values with spin–orbit coupling rest on a further run, with no atom moved. All the others leave it out. In our tests on six compounds, our DFT code and VASP differed by 0.01 eV per atom on average in the coupling's effect on the formation energy.", "The hull is built from a list of measured and predicted phases of these elements, in the same method. Most of those were relaxed by a learned potential and then loosely by DFT, which in a few left the potential's cell as it was.", "Our list of phases has no other structure of this formula, so none was compared.", "Nd is calculated as trivalent, with its 4f electrons held in the core, so their moment and levels are left out. Its PAW file is pslibrary's, regenerated with an added f projector that was set by agreement with VASP.", "Holding 4f in the core leaves false steps in formation energy from one lanthanide to the next. The energy above the hull mostly cancels these steps. A frozen 4f shell overstates the lanthanides' contraction. In our r²SCAN tests against measured cells, insulators' volumes were typically 2% too large with Pr or Nd and 1 to 2% too small with Dy to Tm, against 0.5% too large with Y, La or Lu.", "r²SCAN+rVV10 puts Cu's and Ag's filled d levels too high, so such a compound's gap is typically 0.6 to 1.1 eV too narrow, and can close.", "With spin–orbit coupling a gap in r²SCAN+rVV10 is usually too narrow, so it needn't be nearer the real one than the gap without.", "Its values with spin–orbit coupling are our DFT code's without it, plus the changes that VASP finds in r²SCAN, since our DFT code can't add it with our PAW files that hold 4f electrons in the core."], "values": {"formation_energy_eV_per_atom": -1.622, "energy_above_hull_meV_per_atom": 0, "band_gap_eV": 1.07, "gap_is_direct": false, "least_direct_gap_eV": 1.51, "density_g_per_cm3": 6.44, "volume_Å3_per_atom": 31.09, "magnetic_order_without_4f_moments": "none", "formation_energy_with_spin_orbit_eV_per_atom": -1.612, "band_gap_with_spin_orbit_eV": 0.87, "least_direct_gap_with_spin_orbit_eV": 1.31, "dimensions_of_bonding": 3, "is_polar": false, "nearest_neighbours_Å": {"Ag–Se": 2.71, "Ag–Te": 2.79, "Nd–Se": 2.99, "Ba–Se": 3.29}, "neighbours": {"Ag": "2 Se at 2.71 Å, 2 Te at 2.79 Å and 4 Nd at 3.60 Å [AgSe₂Te₂ tetrahedron, angles 101 to 113°]", "Ba": "2 Se at 3.29 Å and 6 Te (4 at 3.59 and 2 at 3.67 Å)", "Nd": "2 Se at 2.99 Å, 4 Te at 3.18 Å and 4 Ag at 3.60 Å [NdSe₂Te₄ octahedron, angles 86 to 94°]", "Te": "1 Ag at 2.79 Å, 2 Nd at 3.18 Å and 3 Ba (2 at 3.59 and 1 at 3.67 Å)", "Se": "2 Ag at 2.71 Å (113° apart), 2 Nd at 2.99 Å and 2 Ba at 3.29 Å"}, "shortest_distances_of_other_pairs_Å": {"Ag–Ba": 3.9}, "lowest_mixture_of_other_formulas": [{"formula": "BaNdAgTe3", "space_group": "Cmcm", "share_of_atoms": 0.5, "formation_energy_eV_per_atom": -1.51, "structure_is_by_analogy": true}, {"formula": "BaNd2Se4", "space_group": "Pnma", "share_of_atoms": 0.292, "formation_energy_eV_per_atom": -2.296, "structure_is_by_analogy": true}, {"formula": "BaAg2Te2", "space_group": "Pnma", "share_of_atoms": 0.208, "formation_energy_eV_per_atom": -0.917, "structure_is_from": "the Materials Project"}], "energy_above_that_mixture_meV_per_atom": -7}, "structure": {"cell": {"a": 4.507, "b": 14.878, "c": 11.127}, "sites": [["Ag", "4c", 0, 0.4737, 0.25], ["Ba", "4c", 0, 0.7356, 0.25], ["Nd", "4a", 0, 0, 0], ["Te", "8f", 0, 0.3552, 0.0563], ["Se", "4c", 0, 0.0745, 0.25]], "relaxed_in": "r²SCAN+rVV10", "before_relaxation": {"source": "a calculated one from the Open Quantum Materials Database", "space_group": "Cmcm", "cell": {"a": 4.521, "b": 15.065, "c": 11.217}, "sites": [["Ag", "4c", 0, 0.4723, 0.25], ["Ba", "4c", 0, 0.7356, 0.25], ["Nd", "4a", 0, 0, 0], ["Te", "8f", 0, 0.3553, 0.0555], ["Se", "4c", 0, 0.0742, 0.25]]}}, "notes_on_the_results": {"notes": ["Through its 2 Te and 2 Se, Ag shares edges with 3 Ba and 4 Nd, and corners with 2 Ag (Ag–Se–Ag 113°) and 4 Ba. Through its 6 Te and 2 Se, Ba shares faces with 2 Ba, edges with 3 Ag, 4 Ba and 6 Nd, and corners with 4 Ag and 4 Nd. Through its 4 Te and 2 Se, Nd shares edges with 4 Ag, 6 Ba and 2 Nd, and corners with 4 Ba and 2 Nd (Nd–Se–Nd 137°).", "The formation energy is relative to fcc Ag, bcc Ba, double hcp Nd, trigonal Te and trigonal Se.", "No moments survive from a start with parallel spins.", "The band gap is indirect, from Γ to the zone-boundary point k = (0, 1, 0). The least direct gap lies at Γ. Here k is in the reciprocal axes of the conventional cell.", "In VASP's r²SCAN, the gap with spin–orbit coupling is 0.91 eV, against 1.10 eV without it. Its band edges weren't searched for again with spin–orbit coupling, so its gap with that may be too wide."], "on_the_method": {"known_error": "On compounds with a large volume per atom in our tests, it missed measured formation enthalpies by 0.06 eV per atom and volumes by 1.7% on average. Its competing phases and elements may have used any of our builds. Put on one zero, their energies agreed within 0.13 meV per atom in nine of ten, but about one magnetic run in fifty ended in another state."}}, "run_times": {"relaxation_and_ground_state": ["The learned potential PET-OMat, first guess at the structure, which DFT may not use (12 atoms): 11 s on 4 vCPUs (AMD EPYC).", "Our DFT code, r²SCAN+rVV10 single point, 2 runs (12 atoms): 35 s (24 k-points, spin-polarised) and 36 s (120 k-points) on 4 vCPUs (Intel Xeon).", "Our DFT code, r²SCAN+rVV10 relaxation (12 atoms, 24 k-points, 5 steps): 36 s on 4 vCPUs (Intel Xeon).", "Our DFT code, r²SCAN+rVV10 single point with band energies (12 atoms, 24 k-points, bands at 49 k-points): 7 s on 16 vCPUs (Intel Xeon).", "Our DFT code, r²SCAN+rVV10 single point with band energies (12 atoms, 24 k-points, bands at 8 k-points): 21 s on 4 vCPUs (Intel Xeon)."]}}